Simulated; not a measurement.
{"formula": "Tb4N2Se3", "space_group": "C2/m", "property": "elastic stiffness", "method": {"name": "r²SCAN, from the stresses under strains of about 1% with the atoms relaxed, at 0 K", "program": "our DFT code", "known_error": "In our tests of r²SCAN on semiconductors and insulators without moments, the bulk modulus was typically 6% from the measured one (167 crystals), and the shear modulus 4%, mostly too high (57)."}, "notes": ["The constants are the independent ones, in Voigt's notation, with x along a and y in the plane of a and b.", "The first three moduli are a polycrystal's, as Hill's means of Reuss's and Voigt's bounds, and they give the sound speeds and the Debye temperature. The hydrostatic bulk modulus is a single crystal's, in the limit of zero pressure. The minimum conductivity is Cahill's estimate of what vibrations alone would carry in the same solid fully disordered, at high temperature, and isn't the crystal's.", "An elastically stable crystal can still have unstable vibrations.", "With 4f held in the core, any softening from those electrons' order or their response to a strain is left out. In our tests on 19 such crystals of trivalent lanthanides, eight of them elements, the bulk modulus was typically 4% from the measured one.", "The remaining notes are on the crystal's structure and ground state.", "Tb is calculated as trivalent, with its 4f electrons held in the core, so their moment and levels are left out. Its PAW file is pslibrary's, regenerated with an added f projector that was set by agreement with VASP.", "The gap in r²SCAN is typically 20 to 30% too narrow, by our tests."], "caution": "The crystal's structure or ground state is in some doubt; see the notes after the results.", "structure": {"cell": {"a": 13.35, "b": 3.936, "c": 10.29, "beta": 129.61}, "sites": [["Tb", "4i", 0.2433, 0, 0.3596], ["Tb", "4i", 0.4422, 0, 0.1516], ["N", "4i", 0.352, 0, 0.6378], ["Se", "2a", 0, 0, 0], ["Se", "4i", 0.166, 0, 0.7721]], "relaxed_in": "r²SCAN", "starting_structure": "a measured one from the Crystallography Open Database"}, "values": {"bulk_modulus_GPa": 74.4, "shear_modulus_GPa": 41.0, "young_modulus_GPa": 104, "poisson_ratio": 0.27, "elastically_stable": true, "elastic_constants_GPa": {"C11": 130, "C12": 59.3, "C13": 42.4, "C22": 158, "C23": 39.6, "C33": 126, "C44": 45.3, "C55": 24.0, "C66": 59.4, "C15": -16.7, "C25": -9.1, "C35": -6.6, "C46": -8.6}, "density_g_per_cm3": 7.18, "hydrostatic_bulk_modulus_GPa": 71.4, "bulk_modulus_bounds_GPa": [71.4, 77.5], "shear_modulus_bounds_GPa": [38.0, 44.0], "universal_anisotropy_index": 0.87, "bulk_over_shear_modulus": 1.82, "young_moduli_along_x_y_z_GPa": [94.7, 128, 109], "linear_compressibilities_along_x_y_z_per_TPa": [5.21, 3.37, 5.44], "longitudinal_sound_speed_km_per_s": 4.24, "transverse_sound_speed_km_per_s": 2.39, "mean_sound_speed_km_per_s": 2.66, "debye_temperature_K": 278, "minimum_lattice_thermal_conductivity_W_per_m_K": 0.62}, "ground_state": {"method": "r²SCAN", "program": "our DFT code", "energy_above_hull_meV_per_atom": 0, "magnetic_order_without_4f_moments": "none"}, "notes_on_the_results": {"notes": ["The remaining notes are on the crystal's structure and ground state.", "Learned potentials relaxed some other structures of this formula and put them higher, and DFT didn't calculate them, so one may still be lower."]}, "run_times": {"this_property": ["Our DFT code, r²SCAN relaxation in a fixed cell for the elastic constants, 9 runs (9 atoms, 108 k-points): from 10 s (4 steps) to 21 s (5 steps) on 16 vCPUs (AMD EPYC), summing to 2.2 min."]}}